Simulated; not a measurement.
{"formula": "Mg3Zr12Zn", "space_group": "P4/mmm", "property": "phonon-limited electrical resistivity", "method": {"name": "Harmonic phonons and their coupling to the electrons by linear response in r²SCAN, without spin–orbit coupling, and then the Boltzmann equation, whose result our own script scales to the converged plasma energy", "program": "dft", "known_error": "In our tests it gave 0.35 to 1.6 times the measured resistivities of 37 compounds, and typically 0.85 times."}, "notes": ["Mg and Zn are ordered here on sites with like surroundings, over which a real sample may mix them at random. The resistivity is the ordered model's. Scattering by disorder is left out, and can far outweigh the phonons', so the disordered alloy's may be many times higher.", "The mesh of phonons stands for a supercell 13 Å wide. The electrons' smearing of 0.4 eV, with which the phonons were calculated, can hide a weak charge-density wave. For the sums over the Fermi surface, the phonons and their coupling were interpolated onto a much denser mesh.", "The resistivity that is given without an axis is the inverse of the conductivity's mean over directions, the mean free path is a mean too, and the plasma energy a root mean square.", "In our tests on 20 superconductors, λ in r²SCAN was typically 1.5 times the value inferred from experiment."], "caution": "Some of these results are doubtful; see the notes after them.", "structure": {"cell": {"a": 4.447, "c": 17.773}, "sites": [["Mg", "1a", 0, 0, 0], ["Mg", "2g", 0, 0, 0.2537], ["Zr", "1c", 0.5, 0.5, 0], ["Zr", "1d", 0.5, 0.5, 0.5], ["Zr", "2h", 0.5, 0.5, 0.2547], ["Zr", "4i", 0, 0.5, 0.1268], ["Zr", "4i", 0, 0.5, 0.381], ["Zn", "1b", 0, 0, 0.5]], "relaxed_in": "r²SCAN", "starting_structure": "a calculated one from the Alexandria database"}, "values": {"resistivity_300K_microohm_cm": 110, "resistivity_by_axis_300K_microohm_cm": {"a": 110, "c": 120}, "resistivity_rise_300K_percent_per_K": 0.35, "resistivity_77K_microohm_cm": 20, "resistivity_of_8nm_wire_along_best_of_three_axes_300K_microohm_cm": 130, "current_weighted_mean_free_path_300K_nm": 2.2, "drude_lifetime_300K_fs": 7.9, "electronic_thermal_conductivity_by_wiedemann_franz_300K_W_per_m_K": 6.5, "plasma_energy_eV": 2.3, "plasma_energy_by_axis_eV": {"a": 2.3, "c": 2.4}, "root_mean_square_fermi_speed_1e6_m_per_s": 0.24, "states_of_both_spins_at_fermi_level_per_eV_per_atom": 0.83, "electron_phonon_coupling_lambda": 0.56, "transport_electron_phonon_coupling": 0.56, "phonon_energy_below_which_half_of_the_transport_coupling_lies_meV": 14, "phonon_energy_below_which_half_of_the_resistivity_at_77K_lies_meV": 13}, "ground_state": {"method": "r²SCAN", "program": "dft", "energy_above_hull_meV_per_atom": 55, "magnetic_order": "none"}, "notes_on_the_results": {"notes": ["The density of states is averaged over much less than 0.1 eV, and a mean over that range differs from it.", "In μΩ cm, the resistivity is 1207 times the transport coupling, λ_tr, over the square of the plasma energy in eV, times 0.97 for how fully 300 K excites the phonons, and times 0.95 for the rest: the current favours the states that scatter least, and the bands change within kT of the Fermi level. The rise with temperature and the value at 77 K are by Ziman's formula, which at 77 K lay 10 to 80% above the full Boltzmann equation in our tests.", "The mean free path is so short that a real crystal's resistivity would begin to saturate, below the value given. The wire is a square one along a, the best of three directions at right angles, whose walls scatter every electron diffusely. Wires in other directions may differ: in our two tests on cubic metals, they gave up to 7% more in NiAl, and about twice as much in ReO₃.", "The mean free path isn't scaled to the converged plasma energy, and its convergence with the mesh for the Fermi surface wasn't checked. With an eighth of the points on the mesh for the Fermi surface, the resistivity comes out within 1%, and the wire's differs by 1%. The full mesh's density of states is within 3% of the converged one. The phonons' own mesh wasn't refined. The phonons were calculated directly at none of the wavevectors that would double the primitive cell, so an instability there could be missed."]}, "run_times": {"this_property": ["r²SCAN single point, 2 runs (16 atoms): 9 s (32 k-points) and 43 s (256 k-points) on 4 vCPUs (Intel Xeon).", "r²SCAN relaxation (16 atoms, 144 k-points, 3 steps): 15 s on 16 vCPUs (Intel Xeon).", "r²SCAN DFPT electron–phonon coupling with its ground state, Boltzmann resistivity and Eliashberg equations (16 atoms, 72 k-points, 9-point q-mesh, 1,944-point fine k- and q-mesh): 27 min on 60 vCPUs (Intel Xeon).", "Together these used 27 vCPU-hours."]}}